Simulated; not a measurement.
{"formula": "YScRu4", "space_group": "F-43m", "property": "magnetic ordering temperature, exchange couplings and magnons", "method": {"name": "r²SCAN linear response, with a classical Monte Carlo", "program": "The DFT code and UppASD 6.0.2"}, "notes": ["The spins are turned slightly, with all the electrons free to relax, and the energy is mapped on E = −Σ J e·e over pairs of unit vectors, so a positive J favours parallel spins.", "The Curie–Weiss temperature is much rougher than an ordering temperature, and can have the wrong sign where couplings compete.", "A coupling's neighbours are the number of such pairs that an atom of its first site has, on average."], "caution": "Some of these results are doubtful; see the notes after them.", "structure": {"cell": {"a": 7.407}, "sites": [["Y", "4a", 0, 0, 0], ["Sc", "4c", 0.25, 0.25, 0.25], ["Ru", "16e", 0.6246, 0.6246, 0.6246]], "relaxed_in": "r²SCAN", "starting_structure": "a calculated one from the Alexandria database"}, "values": {"curie_temperature_K": 30, "mean_field_temperature_K": 39, "curie_weiss_temperature_K": 39, "model_keeps_the_order": true, "magnon_bandwidth_meV": 196, "spin_wave_stiffness_meV_Å2": 901, "exchange_stiffness_pJ_per_m": 2.2, "mean_spins_with_what_they_induce_μB": {"Ru": 0.16}, "chief_couplings": [{"pair": "Ru–Ru", "distance_Å": 2.62, "neighbours": 6, "J_meV": 1.42}, {"pair": "Ru–Ru", "distance_Å": 4.54, "neighbours": 12, "J_meV": -0.36}, {"pair": "Ru–Ru", "distance_Å": 5.24, "neighbours": 6, "J_meV": 0.61}, {"pair": "Ru–Ru", "distance_Å": 5.24, "neighbours": 6, "J_meV": -0.32}, {"pair": "Ru–Ru", "distance_Å": 6.93, "neighbours": 24, "J_meV": -0.02}, {"pair": "Ru–Ru", "distance_Å": 7.86, "neighbours": 6, "J_meV": 0.23}, {"pair": "Ru–Ru", "distance_Å": 7.86, "neighbours": 12, "J_meV": 0.02}, {"pair": "Ru–Ru", "distance_Å": 9.44, "neighbours": 36, "J_meV": 0.03}]}, "ground_state": {"method": "r²SCAN", "program": "dft", "energy_above_hull_meV_per_atom": 48, "magnetic_order": "ferromagnetic", "kind_of_order_is_decided_in_this_method": false}, "notes_on_the_results": {"notes": ["No d or f shell in it has a moment of over 0.25 μB, so the model takes the atoms with the largest moments for its spins. Such moments needn't act as rigid spins, so its temperatures may be far off.", "In this calculation it is a metal.", "All of one atom's couplings add up to: Ru +10.1 meV. The model fades them out between 12 and 24 Å, and each sum is of the faded ones, though the chief couplings are given whole.", "In the model this order is stable against every small turn, so no spiral, canting or other order lies lower.", "Moments this small change their size as they turn, which the model leaves out, so the temperatures may be wrong by a factor of two or more. Couplings that oppose this order cancel 44% of those that favour it. The Monte Carlo's figure is sensitive to errors in that share.", "The magnons are from linear spin-wave theory without anisotropy. The higher magnons would be broadened by the electrons' spin flips. The model holds these small moments at a fixed size, so its magnons may be far off.", "The response is on a k-mesh of 1,024 points, with a smearing of 0.1 eV.", "A metal's distant couplings converge slowly. In our test on 142 metals of up to 16 atoms, by the force theorem, a k-mesh 1.5 times as fine, with the couplings faded out by 36 Å, changed the mean-field temperature by a median 1%. It changed those stiffnesses and magnon speeds that we would give as values by a median 3%, and one in ten by over 14%, and it reversed the order's stability against small turns in 9 of the metals.", "The remaining notes are on the crystal's structure and ground state.", "The magnetic order is undecided, since the lowest states are too close to rank with confidence. DFT often gives a metal weak moments that the real one lacks, so this one's may not be real."]}, "run_times": {"this_property": ["r²SCAN single point (6 atoms, 5×5×5 k-mesh, spin-polarised, light settings): 5 s on 4 vCPUs (AMD EPYC).", "r²SCAN single point with exchange couplings (6 atoms, 1,024 k-points, spin-polarised): 9.9 min on 16 vCPUs (Intel Xeon).", "UppASD, classical Heisenberg Monte Carlo temperature scan with the model's ground state and spin waves (4 spins and 4,504 couplings per cell, supercells of some thousands of spins): 7.0 min on 4 vCPUs (AMD EPYC).", "Together these used 3.1 vCPU-hours."]}}